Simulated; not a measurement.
{"film": "amorphous Ga–Zn oxide (Ga:Zn = 1:2)", "defect": "one added H", "method": "Plane-wave PAW DFT in VASP 6.6.1, with the potentials In_d, Ga_d_GW, Zn, O and H, at 450 eV, in a periodic amorphous cell of about 72 metal atoms, made self-consistent at the one k-point (¼, ¼, ¼). Each run begins with a rough one in PBEsol, which in a charged cell gives a BRMIX warning, as it starts from neutral atoms. Every run is a single point at a structure that r²SCAN relaxed in our DFT code, in a cell that a learned potential had quenched. A defect's structure is a minimum from a search about one site. It needn't be the lowest there, nor its charge the stable one. The cell has one defect for about 100 O, and a uniform background cancels any charge. Its O are matched to the perfect film's by the least movement, which also names any vacant site, and a distance from the defect is from the nearest of that site and its H. r²SCAN and LAK are meta-GGAs, and HSE06 is a screened hybrid. A quadrupole coupling, as NMR sees it, is C_Q = eQV_zz/h, where V_zz is the largest principal value in size of the electric field gradient at the nucleus, with the atoms at rest and no spin. η is that tensor's asymmetry, from 0 to 1, and near 1 the sign of C_Q means little. Q is 2.85783 for ²H, −25.58 for ¹⁷O, 772 for ¹¹⁵In, 107 for ⁷¹Ga and 122 for ⁶⁷Zn, in mb (Pyykkö, Mol. Phys. 116, 1328, 2018), the last good to 8%. The cores are frozen, so their polarisation is left out. The atoms described are any H, any hydroxyl's O, the nearest metal to any H on metal and, where electrons are trapped, the nearby metal or pair of metals whose spheres gain most s electrons in r²SCAN. Beside an H, those must also match the metals that hold the electrons in our DFT code. If that leaves no O or no metal, the most changed one is added, which is that within 4 Å whose 1s level the defect moves most, up or down. In, Ga and Zn count as bonded to O within 2.65, 2.35 and 2.5 Å, and to H within 2.45, 2.2 and 2.25, and H to O within 1.3.", "film's_making": "The film is modelled by 7 cubic, periodic and stoichiometric cells of 156 atoms, with no surface and no hydrogen of their own. A learned potential cooled each from a melt, at 30 K/ps from 1,900 to 700 K, at no pressure. Most compositions were cooled more slowly, but those like this one then tend to crystallise. 1 more of this film's cells was dropped for beginning to crystallise. r²SCAN relaxed the cells to zero pressure, though a cube keeps a shear stress of about 1 GPa, and aged them: it put a vacancy (neutral, and +2) or a proton at each O, or a hydride beside each metal atom, relaxed, undid that and relaxed again, and kept any form that was over 0.04 eV lower with no O–O or metal–metal bond. A wider search can still find lower ones. A sputtered or ALD film isn't made so, and its structure may differ.", "known_errors": "Against PySCF's r²SCAN with all electrons in 11 small molecules, the gradients at In, Ga and Zn were on average 10 to 12% too small with the usual potentials, and 2 to 4% with semicore ones, which free the next s and p shells. With either they were about 4% too small at O, and 3% too large at H. In four cells of amorphous InGaZnO₄, semicore potentials raised In's by 10%, Ga's by 9% and Zn's by 4%. No value here is corrected for that. In five defects' cells with the usual potentials, a cutoff of 600 eV or four k-points moved an element's in r²SCAN by under 1% on average. No larger cell was tried, and no second code has repeated a film.", "lab_check": "Against seven measured couplings of Zn, Ga and O in crystalline oxides and hydroxides, r²SCAN's median miss was 20%, which misses our bar of 15%, LAK's 20% and HSE06's 18%. r²SCAN's were 20 to 26% too small at three Ga, 43% at the one Zn, and up to 17% too large at three O. With semicore potentials, which we tried afterwards, its median miss was 18%. We found none at In or H, or in a film.", "series": "Quadrupole couplings: added H atoms in amorphous Ga–Zn oxide (Ga:Zn = 1:2)", "cell": {"name": "cell 2, site 95", "atoms_with_no_defect": "Ga24 Zn48 O84", "side_Å": 12.45, "film's_density_g/cm³": 5.14}, "charge": "−1", "hydrogen_is": "a hydroxyl", "atoms_within_4_Å_of_the_defect_or_described_below,_by_their_numbers_in_this_cell,_xyz_in_Å": "H 156: 0.00 0.00 0.00; O 146: -0.81 0.58 0.05; O 129: 1.61 -0.21 -0.12; Ga 0: -2.36 -0.34 0.46; Zn 38: 1.58 0.94 -1.69; Zn 52: 0.16 2.45 0.57; Zn 43: 1.77 -0.16 1.86; O 98: -1.74 -2.09 0.01; O 132: 0.78 1.49 2.18; O 81: -0.18 1.25 -2.66; Zn 59: -1.45 2.18 -1.45; Zn 53: -0.26 -2.77 -1.15; Ga 21: 2.53 -1.77 -0.26; O 79: 0.42 -1.68 -2.57; O 92: -2.03 -0.09 2.40; O 106: 1.67 2.69 -0.71; Ga 11: -0.71 0.98 3.12; O 84: -2.99 0.74 -1.37; O 95: 1.09 -1.90 2.57; O 96: 1.35 -3.20 -0.03; Ga 2: -0.51 -0.42 -3.43; Zn 33: -1.80 4.03 0.49", "about_this_form": ["In r²SCAN this form's highest filled level lies over the conduction edge or within 0.3 eV of it, so in a larger cell the band may take its electrons.", "Its H is bonded as at charge +1, and metals nearby trap the two further electrons. Except in Ga-rich films with no In, such forms nearly always lie over their site's form at +1 in HSE06, even with the Fermi level at the conduction edge."], "nuclei": [{"nucleus": "²H of atom 156", "is": "a hydroxyl's H", "neighbours_(and_how_many_O_each_metal_has)": "nearest O at 0.993 and 1.63 Å; its O has Ga at 1.86 Å (5 O), Zn at 2.17 Å (4 O), Zn at 2.28 Å (4 O)", "C_Q_MHz": {"r²SCAN": 0.209, "LAK": 0.207, "HSE06": 0.21}, "η": {"r²SCAN": 0.07, "LAK": 0.07, "HSE06": 0.07}}, {"nucleus": "¹⁷O of atom 146", "is": "a hydroxyl's O", "neighbours_(and_how_many_O_each_metal_has)": "Ga at 1.86 Å (5 O), Zn at 2.17 Å (4 O), Zn at 2.28 Å (4 O); H at 0.993 Å", "from_the_defect_Å": 0.99, "in_the_perfect_film": "Ga at 1.92 Å (5 O), Zn at 1.93 Å (4 O), Zn at 1.94 Å (4 O)", "moved_from_there_Å": 1.11, "in_the_perfect_film_in_r²SCAN": {"C_Q_MHz": 5.04, "η": 0.89}, "C_Q_MHz": {"r²SCAN": 6.16, "LAK": 6.09, "HSE06": 6.21}, "η": {"r²SCAN": 0.67, "LAK": 0.76, "HSE06": 0.7}}, {"nucleus": "⁶⁷Zn of atom 33", "is": "a metal with a share of the trapped electrons", "neighbours": "O at 2.08, 2.10, 2.14 and 2.20 Å; nearest metal Zn at 2.52 Å", "from_the_defect_Å": 4.44, "in_the_perfect_film": "O at 1.98, 2.00, 2.01 and 2.01 Å; nearest metal Ga at 2.72 Å", "moved_from_there_Å": 0.44, "s_electrons_gained_in_r²SCAN": 0.05, "in_the_perfect_film_in_r²SCAN": {"C_Q_MHz": -15.3, "η": 0.41}, "C_Q_MHz": {"r²SCAN": 16.9, "LAK": 17.7, "HSE06": 18.1}, "η": {"r²SCAN": 0.43, "LAK": 0.49, "HSE06": 0.53}}], "other_atoms_within_4_Å": {"columns": "the atom (and its neighbours), its distance from the defect in Å, C_Q in MHz in the perfect film in r²SCAN, the same here in r²SCAN, LAK and HSE06, and η here in r²SCAN", "rows": ["O 129 (GaZn2) 1.63 4.60 3.59 3.33 3.78 0.36", "Ga 0 (5 O) 2.43 -9.8 -26.9 -27.2 -28.0 0.29", "Zn 38 (4 O) 2.50 18.9 19.8 20.2 20.1 0.55", "Zn 52 (4 O) 2.52 24.8 -14.9 -15.6 -15.8 0.70", "Zn 43 (5 O) 2.57 22.9 23.7 24.2 24.0 0.24", "O 98 (Ga2Zn) 2.71 5.77 5.08 4.77 5.27 0.23", "O 132 (GaZn2, was GaZn3) 2.76 2.23 3.81 3.68 3.88 0.25", "O 81 (Ga2Zn2) 2.95 2.44 2.39 2.32 2.47 0.48", "Zn 59 (4 O) 2.99 -22.0 -16.0 -17.4 -17.8 0.29", "Zn 53 (4 O) 3.01 8.9 -8.9 -9.0 -9.2 0.47", "Ga 21 (4 O) 3.10 22.8 20.6 20.6 21.3 0.55", "O 79 (GaZn2) 3.10 5.51 5.45 5.14 5.60 0.41", "O 92 (Ga2Zn) 3.14 5.82 5.36 4.90 5.58 0.46", "O 106 (GaZn3) 3.25 2.08 1.93 1.76 2.08 0.78", "Ga 11 (4 O) 3.35 -10.9 -11.6 -11.7 -12.4 0.98", "O 84 (Ga2Zn2) 3.37 -2.75 -2.93 -2.79 -3.03 0.68", "O 95 (GaZn2) 3.37 4.42 4.72 4.40 4.90 0.16", "O 96 (GaZn3) 3.47 -2.43 -2.59 -2.51 -2.71 0.80", "Ga 2 (4 O) 3.49 26.5 24.7 24.7 25.8 0.51"]}, "run_times": ["r²SCAN ground state, with core levels and field gradients, in VASP, 2 runs (156 to 157 atoms): 335 to 499 s each on 16 vCPUs (Intel Xeon).", "LAK ground state, with core levels and field gradients, in VASP (157 atoms): 662 s on 16 vCPUs (AMD EPYC).", "HSE06 ground state, with core levels and field gradients, in VASP (157 atoms): 2,973 s on 16 vCPUs (AMD EPYC)."]}